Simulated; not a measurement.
{"fragment": "PO", "formula": "PO", "face": "Co(0001)", "about": "Part of a network of reactions for the thermal atomic layer deposition of Co on itself. The slab was cut from the crystal at rev-vdW-DF2's lattice (a = 2.478, c = 4.003 Å), and is 6.0 Å thick, with its lowest 50% of atoms held. It's a magnet in rev-vdW-DF2, with up to 1.7 μB on an atom, and the learned potentials that proposed its structures take no spin. In rev-vdW-DF2's tests of this slab with Cl, CO and an adatom, a finer k-mesh than the energies' moved an energy of adsorption by up to 0.02 eV (1.2%), a wider cell (where the site was the same) by 0.01 eV (0.7%), and more held layers by 0.02 eV (0.9%), where the percentages are of those energies' mean size. r²SCAN+rVV10 makes the clean slab a stronger magnet than rev-vdW-DF2 does (1.80 μB an atom against 1.67), and can stand apart on it: counted from CH₄ and H₂, it puts a C atom 0.67 eV higher, against at most 0.13 on the pure metals without spin.", "method": "Plane-wave PAW DFT. rev-vdW-DF2 made the structures and vibrations, from starts that learned potentials proposed, and r²SCAN+rVV10, optB88-vdW and RPBE are single points on those structures. optB88-vdW is close kin to rev-vdW-DF2, so their agreement shows little, and RPBE has no dispersion, so it binds large fragments too weakly. A star marks what is adsorbed. Each fragment is alone in its cell on a clean face, where a film that grows is crowded and rough. Energies are electronic, with no zero-point energy unless they say so. The slab is Co64, with its lowest 32 atoms held, in a cell of 0.85 nm² by 22.5 Å, with a dipole correction. Its k-mesh is 2×2 shifted for structures and 3×3 shifted for energies, which are extrapolated from a Gaussian smearing of 0.2 eV. Each energy had a search for lower electronic states. rev-vdW-DF2's also tested for a magnet, and the other methods have spin only where it found one. Free molecules and solids were relaxed in rev-vdW-DF2 too, in cells and meshes of their own, and each method has one cutoff for them and the slab. Atoms count as bonded within 1.22 times the sum of their covalent radii plus 0.1 Å, and hollows of different stacking aren't told apart. Wavenumbers are with the slab held still, so by the reduced mass the stretch of a bond to one of its atoms is too low, by up to about half where that atom is much the lighter.", "search": "The learned potential PET-MAD relaxed 40 starts, which were made by docking it at random sites. It then tried 16 changes to the lowest. Another learned potential relaxed 48 more starts. DFT relaxed 4 of the proposed structures.", "known_errors": ["Against 9 binding energies of H, O and small molecules on Ru, Rh and Ir, derived from measurements, the mean absolute error was 0.33 eV (29% of the mean size) in rev-vdW-DF2, 0.49 (43%) in r²SCAN+rVV10, 0.33 (29%) in optB88-vdW and 0.29 (25%) in RPBE. In rev-vdW-DF2, all of them were too strong. RPBE's error is mostly that of NH₃ and two alkanes, which it binds too weakly or not at all. In rev-vdW-DF2, 7 differences between them of over 0.2 eV (0.61 on average) were 25% off, and 100% had the right sign. So rev-vdW-DF2 missed our pass mark (0.2 eV and 25%, with differences under 50% off and 85% right in sign). Trends between faces are barely tested. No measured case had a halogen, a precursor or a large ligand, or was on Mo or a compound.", "No measured case had B, Si, P, a bare cluster or a C–C scission, and the error in an energy of formation grows with each atom.", "A random 75 early fragments were searched again, about three times as hard and from another seed. In rev-vdW-DF2 that found a state over 0.1 eV lower (3% of a mean formation energy) in 6 of them, by at most 0.8 eV. The larger ones among them had had about 50 to 65 starts on PET-MAD, where later ones have 112."], "first_starts_that_became_something_else_on_PET-MAD": {"O* + P*": 3}, "formation_energy_eV": {"reaction": "H2O(g) + PH3(g) → PO* + 2.5 H2(g)", "rev-vdW-DF2": -1.52, "r²SCAN+rVV10": -1.19, "optB88-vdW": -1.52, "RPBE": -0.87, "range": "0.65 eV, 51% of their mean size (0.33 eV without RPBE)", "signs": "agree"}, "in_rev-vdW-DF2": {"bonded": "P to 3 Co", "bonds_to_the_slab_Å": {"P2–Co(s)": [2.17, 2.17, 2.17]}, "own_bonds_Å": {"O1–P2": 1.49}, "bader_charge_e": -0.22, "bader_charges_e": {"O1": -1.27, "P2": 1.05}, "work_function_eV": {"clean": 5.21, "with_it": 6.01}, "d_band_centre_of_the_bonded_atoms_when_clean_eV": -1.39, "moment_of_the_cell_μB": {"clean": 106.89, "with_it": 105.17}, "largest_move_of_a_slab_atom_Å": 0.07, "wavenumbers_cm-1": "111 112 187 191 290 1193", "poses_and_their_eV_above_it_on_the_structures_mesh": [["P to 3 Co", 0.0], ["P to 3 Co", 0.08], ["O to 1 Co; P to 3 Co", 0.33], ["O to 2 Co; P to 3 Co", 0.44]], "structure_Å": "O1 0.00 0.00 3.09; P2 0.01 0.00 1.61; Co(s) -1.28 -0.75 0.03; Co(s) 1.29 -0.75 0.03; Co(s) 0.01 1.48 0.03"}, "run_times": ["a search for a fragment's poses with the learned potential PET-MAD (66 atoms): 180 s on 16 vCPUs (Intel Xeon).", "relaxations with a learned potential, and not DFT (66 atoms): 5 s on one shared H100.", "rev-vdW-DF2 relaxation of a slab, 5 runs (64 to 66 atoms): 82 to 763 s each on 16 vCPUs (AMD EPYC, Intel Xeon).", "rev-vdW-DF2 single point on a slab, with a search for lower electronic states, 3 runs (64 to 66 atoms): 138 to 316 s each on 16 vCPUs (Intel Xeon).", "r²SCAN+rVV10 single point on a slab, with a search for lower electronic states, 2 runs (64 to 66 atoms): 241 to 875 s each on 16 vCPUs (AMD EPYC, Intel Xeon).", "optB88-vdW single point on a slab, with a search for lower electronic states, 2 runs (64 to 66 atoms): 232 to 277 s each on 16 vCPUs (AMD EPYC, Intel Xeon).", "RPBE single point on a slab, with a search for lower electronic states, 2 runs (64 to 66 atoms): 124 to 250 s each on 16 vCPUs (AMD EPYC, Intel Xeon).", "rev-vdW-DF2 force constants of an adsorbate by finite differences in the DFT code (66 atoms): 493 s on 16 vCPUs (Intel Xeon)."]}